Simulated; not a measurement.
{"formula": "Rb2Zn3(SeO3)4", "space_group": "P2_1/c", "property": "relaxed structure and ground state", "method": {"name": "HSEsol", "program": "dft", "in_general": "The crystal is relaxed with density functional theory in a plane-wave PAW code, using HSEsol, a hybrid of PBEsol with a quarter of exact exchange at short range, with spin. DFT starts from a learned potential's guess (PET-MAD or PET-OMat) where that lies near the starting structure, and from the starting structure too where the guess goes far. A few collinear magnetic orders are tried wherever a moment survives, and the relaxation keeps the starting symmetry unless such an order lowers it. All this is at 0 K, for perfectly ordered crystals, without zero-point energy, spin–orbit coupling, a Hubbard U or long-range dispersion forces. Here r²SCAN relaxes each crystal first and searches its magnetic orders. HSEsol then relaxes it again on a coarser k-mesh, and its energy is corrected to the usual mesh by the change that r²SCAN shows between the two. In HSE06, where we tested it, that leaves an error of about 2 meV per atom in an insulator, and up to 20 in a metal. Where both functionals give a crystal no moments and a gap of over 0.15 eV, and r²SCAN shows that the coarser mesh displaces its structure, that is corrected in the same way.", "caveats": ["HSEsol keeps HSE06's screening length, which HSE06's authors chose partly by its agreement with 13 solids' measured band gaps, and this crystal may have been among them."]}, "values": {"volume_Å3_per_atom": 17.38, "density_g_per_cm3": 3.98, "formation_energy_eV_per_atom": -1.304, "band_gap_eV": 5.66, "least_direct_gap_eV": 5.69, "magnetic_order": "none"}, "structure": {"cell": {"a": 14.029, "b": 7.025, "c": 14.867, "beta": 94.99}, "sites": [["Rb", "4e", 0.0034, 0.1241, 0.334], ["Rb", "4e", 0.4953, 0.6637, 0.172], ["Zn", "4e", 0.1047, 0.1597, 0.0761], ["Zn", "4e", 0.2584, 0.1042, 0.7728], ["Zn", "4e", 0.3879, 0.1201, 0.0805], ["Se", "4e", 0.1187, 0.607, 0.4047], ["Se", "4e", 0.2469, 0.5533, 0.7244], ["Se", "4e", 0.2553, 0.0064, 0.5604], ["Se", "4e", 0.3827, 0.6695, 0.4077], ["O", "4e", 0.0158, 0.721, 0.3723], ["O", "4e", 0.0781, 0.0934, 0.9492], ["O", "4e", 0.1444, 0.0764, 0.5794], ["O", "4e", 0.1457, 0.5345, 0.3023], ["O", "4e", 0.1773, 0.5551, 0.6262], ["O", "4e", 0.2067, 0.1415, 0.2751], ["O", "4e", 0.3022, 0.2036, 0.5185], ["O", "4e", 0.3093, 0.5039, 0.1663], ["O", "4e", 0.3553, 0.0183, 0.197], ["O", "4e", 0.3698, 0.0456, 0.8581], ["O", "4e", 0.4066, 0.6173, 0.5173], ["O", "4e", 0.4901, 0.7423, 0.3781]], "relaxed_in": "HSEsol", "starting_structure": "a measured one from the Crystallography Open Database", "before_relaxation": {"space_group": "P2_1/c", "cell": {"a": 14.063, "b": 7.103, "c": 14.608, "beta": 94.31}, "sites": [["Rb", "4e", 0.0001, 0.1315, 0.339], ["Rb", "4e", 0.4964, 0.6597, 0.1673], ["Zn", "4e", 0.1052, 0.1591, 0.0758], ["Zn", "4e", 0.2582, 0.101, 0.7702], ["Zn", "4e", 0.3867, 0.1257, 0.0782], ["Se", "4e", 0.1187, 0.6181, 0.4045], ["Se", "4e", 0.2446, 0.5437, 0.7274], ["Se", "4e", 0.2556, 0.0068, 0.552], ["Se", "4e", 0.383, 0.6713, 0.4061], ["O", "4e", 0.016, 0.7262, 0.3717], ["O", "4e", 0.0794, 0.0836, 0.9475], ["O", "4e", 0.145, 0.0764, 0.5702], ["O", "4e", 0.1504, 0.5539, 0.3008], ["O", "4e", 0.1774, 0.5582, 0.6274], ["O", "4e", 0.2006, 0.15, 0.2735], ["O", "4e", 0.3058, 0.1983, 0.5095], ["O", "4e", 0.308, 0.5044, 0.1594], ["O", "4e", 0.3518, 0.0324, 0.1998], ["O", "4e", 0.3717, 0.0399, 0.8534], ["O", "4e", 0.4045, 0.6162, 0.5178], ["O", "4e", 0.4908, 0.7456, 0.3788]]}}, "measured": ["The calculation began from the structure of COD 1560652 (Lü et al., Journal of Solid State Chemistry, 2016, doi:10.1016/j.jssc.2016.09.031)."], "notes_on_the_results": {"notes": ["Relaxed Rb₂Zn₃(SeO₃)₄: space group P2_1/c, 84 atoms in the primitive cell, 17.38 Å³ per atom, 3.98 g/cm³", "Neighbours: Rb1 has 8 O at 2.77 to 3.56 Å [1 more O at 4.01 Å]. Rb2 has 7 O at 2.83 to 3.21 Å [1 more O at 3.71 Å]. Zn1, Zn2 and Zn3 have 4 O at 1.91 to 1.97 Å [ZnO₄ tetrahedron, angles 92 to 127°]. Se1, Se2, Se3 and Se4 have 3 O at 1.68 to 1.69 Å [SeO₃ trigonal pyramid]. O1, O9 and O12 have 1 Se at 1.68 to 1.69 Å, 1 Zn at 1.96 to 1.97 Å (Se–O–Zn 122 to 127°) and 2 Rb at 2.89 to 3.21 Å. O2, O3, O4, O6, O8, O10 and O11 have 1 Se at 1.68 to 1.69 Å, 1 Zn at 1.93 to 1.97 Å (Se–O–Zn 121 to 129°) and 1 Rb at 2.77 to 3.06 Å. O5 has 1 Se at 1.68 Å, 1 Zn at 1.93 Å (Se–O–Zn 125°) and 1 Rb at 3.48 Å. O7 has 1 Se at 1.68 Å and 1 Zn at 1.91 Å (Se–O–Zn 127°). The shortest Rb–Zn distance is 3.75 Å, Rb–Se 3.81 Å and Zn–Zn 3.85 Å.", "DFT ends in this structure both from the starting structure and from a learned potential's guess. Those two relaxations were in r²SCAN, from whose result HSEsol went on.", "Formation energy: −1.304 eV per atom, from bcc Rb (space group Im-3m), hcp Zn (space group P6_3/mmc), trigonal Se (space group P3_121) and O₂ molecules.", "Magnetism: no moments.", "r²SCAN had relaxed the crystal to 17.61 Å³ per atom.", "Band gap (HSEsol): 5.66 eV, indirect, from Γ to a point near k = (0.5, 0.31, 0). The least direct gap is 5.69 eV, at a point near k = (0.18, 0, −0.05). On this structure r²SCAN's gap is 4.67 eV, and its least direct gap is 4.70 eV. Here k is in the reciprocal axes of the conventional cell."]}, "run_times": {"this_calculation": ["The learned potential PET-MAD, first guess at the structure, which DFT may not use (84 atoms): 20 s on 4 vCPUs (Intel Xeon).", "r²SCAN single point, 5 runs (84 atoms): from 27 s (4 k-points) to 77 s (36 k-points) on 16 vCPUs, summing to 4.6 min.", "r²SCAN relaxation, 2 runs (84 atoms): 27 s (4 k-points, 7 steps) and 73 s (8 k-points, 8 steps) on 16 vCPUs (AMD EPYC).", "HSEsol relaxation (84 atoms, 4 k-points, 8 steps): 44 min on 32 vCPUs (AMD EPYC).", "r²SCAN single point with band energies, 3 runs (84 atoms, 8 k-points): from 70 s (bands at 27 k-points) to 2.4 min (bands at 38 k-points) on 16 vCPUs, summing to 5.3 min.", "HSEsol single point with band energies (84 atoms, 4 k-points, bands at 3 k-points): 7.1 h on 32 vCPUs (Intel Xeon).", "Together these used 254 vCPU-hours."]}}